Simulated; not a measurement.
{"molecule": "Co(CO)(NO)(PH3)", "what": "How carbonyl(nitrosyl)(phosphine)cobalt ionises, takes up an electron and breaks into ions, in the gas", "formula": "CH3CoNO2P", "ligands": {"CO": "carbonyl", "NO": "nitrosyl", "PH3": "phosphine"}, "about": "Each species is calculated as one molecule in vacuum, in its lowest form found. Molecules are chosen to fill series, and some have never been made.", "series": ["The ions of Co(CO)(NO)L (L neutral), in the gas", "Ions by the loss of CO from Co(CO)(NO)L (L neutral), in the gas", "Ions by the loss of NO from Co(CO)(NO)L (L neutral), in the gas", "Ions by the loss of L from Co(CO)(NO)L (L neutral), in the gas"], "method": {"program": "PySCF 2.15.1, with density fitting. Our own code converges most of its orbitals, by direct minimisation, moves the atoms, and does some of its sums in a faster order.", "structures": "Relaxed in ωB97X-D3(BJ) and def2-TZVP (def2-SVP on C and H past 12 atoms), with core potentials beyond Kr, and with diffuse s and p functions for an anion. Differences of its forces gave the harmonic vibrations. Hirshfeld's charges and spins rest on spherical, spin-restricted Hartree–Fock atoms in their ground configurations, with fractional fillings.", "search": "A neutral's shapes, conformers and spins were searched with the learned potential OrbMol-v2, and then with DFT. Each ion was relaxed in its likely spins, first in def2-SVP, from the neutral's structure, from forms that the potential proposed and, with up to 8 atoms, from stretched and bent ones. It's the lowest form that any start reached, even if its bonds changed. Other isomers weren't searched for, and may lie lower.", "energies": "Differences of single points on those structures, with all electrons and scalar relativity (X2C), in x2c-TZVPPall with diffuse s, p and d functions (on H, x2c-TZVPall with a diffuse s). Each electronic state is the lowest found in ωB97X-D3(BJ), and the other methods start from it. Open shells are unrestricted, and so is a singlet where that was found to lower it. The main method is ωB97M-V, whose VV10 term is added after convergence, and B2GP-PLYP is a double hybrid. Each species has the spin that is lowest in ωB97M-V, unless all three other functionals put another lower. PBE0, and r²SCAN more so, tend to spread a hole or an extra electron too widely, which makes such ions too stable. An anion counts only if it holds its electron, in ωB97M-V and at its own structure, since the energy of one that doesn't depends on the basis.", "CCSD(T)": "On BHandHLYP's determinant of the same state, in x2c-QZVPPall with diffuse s to f functions (on H, x2c-TZVPPall with diffuse s and p). The empty orbitals are cut to the natural ones with fillings over about 10⁻⁴, and MP2 adds the rest. The valence is correlated, with the outer core of groups 1 to 12 and the filled d shell of groups 13 and 14. It isn't extrapolated to a complete basis.", "shared_terms": "Every method's value includes the same spin–orbit shift, from two-component X2C with Boettger's screening, in a split-valence basis, with 30% exact and 70% non-collinear Slater exchange, whose spin part is scaled where a transition metal's spin would otherwise change. In tests that scaling itself lowered a state by up to 0.14 eV (2% of an ionisation energy), and which states had it isn't recorded. The shift can also miss much of a degenerate level's lowering, which matters most in small radicals of heavy metals. Adiabatic values and thresholds are for 0 K, with the same unscaled zero-point energies. Vertical ones have none. An affinity is positive where the anion lies below the neutral.", "neutrals_whose_search_was_refined_in_PBE0-D3(BJ)_in_dft": ["Co(CO)(NO)(PH3)", "CO", "NO", "PH3"]}, "checks_against_measurements": ["On 24 measured vertical ionisation energies of transition metals' compounds (d⁰ and d¹⁰ halides and oxides, metallocenes and two carbonyls), ωB97M-V is off by a mean of 0.22 eV (2.3%), which passes the limit of 5% that was set beforehand, as do its trends. It had no case like this one, so this counts as unchecked.", "On 23 measured adiabatic ionisation energies of transition metals' compounds (small oxides, carbonyls, Cp compounds and three monofluorides), ωB97M-V is off by a mean of 0.22 eV (2.9%), which passes the limit of 5% that was set beforehand, as do its trends. It had no case like this one, so this counts as unchecked.", "On 36 measured adiabatic electron affinities of transition metals' compounds (mostly oxides and carbonyls, with only two halides), ωB97M-V is off by a mean of 0.20 eV (9.8%), which passes the limit of 12% that was set beforehand, as do its trends. It had no case like this one, so this counts as unchecked.", "On 14 measured vertical detachment energies (two thirds of them of metal halides' closed-shell anions), ωB97M-V is off by a mean of 0.13 eV (2.7%), but that is too few to judge. It gave no value for 1 more. Its mean signed error is -2.0%, and its largest is 0.22 eV. Its differences between related molecules are 17% off, and 5 of the 5 that are clearly not zero have the right sign. The other methods' mean errors are PBE0-D3(BJ) 11.1% on 14, r²SCAN-D4 15.0% on 14, B2GP-PLYP-D3(BJ) 5.4% on 14, CCSD(T) 1.2% on 14.", "On 16 measured thresholds of dissociative ionisation (of halomethanes, three hydrides and three carbonyls), ωB97M-V is off by a mean of 0.25 eV (2.1%), which passes the limit of 3% that was set beforehand, as do its trends. It had no case like this one, so this counts as unchecked.", "Vertical affinities and the other thresholds have no check of their own."], "check_of_the_search": "120 of these molecules, of up to 25 atoms, were drawn at random and calculated again from other starts, with twice the search. Of 63 main-group ones, 59 kept their ionisation energies and adiabatic affinity within 0.05 eV (about 0.5% of an ionisation energy), and in 1 a value changed by over 0.2 eV or only one search found the ion. Of 57 with a transition metal, 54 kept their ionisation energies and adiabatic affinity within 0.05 eV (about 0.5% of an ionisation energy), and in none a value changed by over 0.2 eV or only one search found the ion.", "check_in_a_second_code": "Psi4 1.11 repeated ωB97M-V's single points for 56 small molecules drawn at random, from its own first guess and with no search for the electronic state. Of 99 adiabatic ionisation energies and affinities, 88 agree within 0.02 eV (about 0.2% of an ionisation energy, or 1% of an affinity), and 9 differ by over 0.1 eV. In 8 of those Psi4's total energies are the higher, as they would be if it stopped in a higher state. The median difference is 0.3 meV. ", "doubts": ["Some of these results are doubtful; see the notes after them."], "ionisation": {"vertical_ionisation_energy": {"eV": {"ωB97M-V": 7.15, "PBE0-D3(BJ)": 7.22, "r²SCAN-D4": 7.39, "B2GP-PLYP-D3(BJ)": 7.89, "CCSD(T)": 7.21}, "agreement": "They agree on its sign, and span 0.74 eV (10% of ωB97M-V's).", "of_which_eV": {"spin–orbit": 0.0}}, "adiabatic_ionisation_energy": {"eV": {"ωB97M-V": 6.7, "PBE0-D3(BJ)": 6.88, "r²SCAN-D4": 7.26, "B2GP-PLYP-D3(BJ)": 6.68, "CCSD(T)": 7.0}, "agreement": "They agree on its sign, and span 0.58 eV (9% of ωB97M-V's).", "of_which_eV": {"zero-point": 0.0, "spin–orbit": 0.0}}, "the_ion's_relaxation_from_the_neutral's_structure_in_ωB97M-V_eV": -0.44, "the_orbital_that_is_emptied_in_ωB97M-V": {"percent_on": {"Co 3d": 79, "N 2p": 7, "O 2p": 4}, "rms_radius_Å": 1.2, "note": "One of the two states is a broken-symmetry singlet, which can make this orbital too local.", "without_that_electron_it_is_a": "doublet"}}, "attachment": {"vertical_electron_affinity": {"eV": {"ωB97M-V": 0.54, "PBE0-D3(BJ)": 0.67, "r²SCAN-D4": 0.98, "B2GP-PLYP-D3(BJ)": 0.44, "CCSD(T)": 0.77}, "agreement": "They agree on its sign, and span 0.54 eV (100% of ωB97M-V's).", "of_which_eV": {"spin–orbit": 0.0}}, "anion's_vertical_detachment_energy": {"eV": {"ωB97M-V": 1.34, "PBE0-D3(BJ)": 1.41, "r²SCAN-D4": 1.67, "B2GP-PLYP-D3(BJ)": 1.17}, "of_which_eV": {"spin–orbit": -0.01}}, "the_extra_electron's_orbital_in_the_relaxed_anion_in_ωB97M-V": {"percent_on": {"Co 3d": 87, "Co 4s": 10}, "rms_radius_Å": 1.0, "note": "One of the two states is a broken-symmetry singlet, which can make this orbital too local.", "without_that_electron_it_is_a": "singlet"}}, "breaking": {"a_threshold_is": "The least energy that an electron has to bring, for two parts at rest in their lowest forms. An ion can appear later than that, since no barrier or rate of breaking is calculated, and attachment happens only at the molecule's resonances, which aren't calculated either. A negative threshold means that the step gives out energy. To break a bond into neutrals or an ion pair, an electron usually has to excite the molecule first, which can take several eV more than the energy given. Only the breaks that are listed were calculated, and another, such as one within a ligand or the loss of H2 or HX, may need less.", "breaks": [{"parts": [{"species": "Co(NO)(PH3)", "name": "nitrosyl(phosphine)cobalt", "spins": {"Co(NO)(PH3)": "singlet", "Co(NO)(PH3)⁺": "doublet", "Co(NO)(PH3)⁻": "doublet"}, "in_ωB97M-V_eV": {"adiabatic ionisation energy": 6.35}}, {"species": "CO", "name": "carbon monoxide", "spins": {"CO": "singlet", "CO⁺": "doublet"}, "in_ωB97M-V_eV": {"adiabatic ionisation energy": 14.21}, "notes": ["No form of CO⁻ was found that holds its electron and lies less than 1 eV above CO, in ωB97X-D3(BJ) and without zero-point energy."]}], "thresholds": [{"bond dissociation energy at 0 K": "Co(CO)(NO)(PH3) → Co(NO)(PH3) + CO", "eV": {"PBE0-D3(BJ)": 1.64, "r²SCAN-D4": 2.14, "B2GP-PLYP-D3(BJ)": 1.63, "CCSD(T)": 1.81}, "of_which_eV": {"zero-point": -0.09, "spin–orbit": 0.0}}, {"dissociative ionisation": "e⁻ + Co(CO)(NO)(PH3) → Co(NO)(PH3)⁺ + CO + 2 e⁻", "eV": {"ωB97M-V": 7.68, "PBE0-D3(BJ)": 8.04, "r²SCAN-D4": 8.7, "B2GP-PLYP-D3(BJ)": 8.62, "CCSD(T)": 8.18}, "agreement": "They agree on its sign, and span 1.02 eV (13% of ωB97M-V's).", "of_which_eV": {"zero-point": -0.09, "spin–orbit": -0.01}}, {"dissociative ionisation": "e⁻ + Co(CO)(NO)(PH3) → Co(NO)(PH3) + CO⁺ + 2 e⁻", "eV": {"ωB97M-V": 15.55, "PBE0-D3(BJ)": 15.62, "r²SCAN-D4": 15.97, "B2GP-PLYP-D3(BJ)": 15.65, "CCSD(T)": 15.81}, "agreement": "They agree on its sign, and span 0.42 eV (3% of ωB97M-V's).", "of_which_eV": {"zero-point": -0.09, "spin–orbit": 0.0}}, {"of_which_eV": {"zero-point": -0.16, "spin–orbit": -0.01}}, {"eV": {"ωB97M-V": 14.97, "PBE0-D3(BJ)": 14.99, "r²SCAN-D4": 15.16, "B2GP-PLYP-D3(BJ)": 15.45, "CCSD(T)": 15.17}, "agreement": "They agree on its sign, and span 0.48 eV (3% of ωB97M-V's).", "of_which_eV": {"zero-point": -0.15, "spin–orbit": -0.01}}]}, {"parts": [{"species": "Co(CO)(PH3)", "name": "carbonyl(phosphine)cobalt", "spins": {"Co(CO)(PH3)": "doublet", "Co(CO)(PH3)⁺": "triplet", "Co(CO)(PH3)⁻": "singlet"}, "in_ωB97M-V_eV": {"adiabatic ionisation energy": 5.89}}, {"species": "NO", "name": "nitric oxide", "spins": {"NO": "doublet", "NO⁺": "singlet", "NO⁻": "triplet"}, "in_ωB97M-V_eV": {"adiabatic ionisation energy": 9.35}}], "thresholds": [{"bond dissociation energy at 0 K": "Co(CO)(NO)(PH3) → Co(CO)(PH3) + NO", "eV": {"ωB97M-V": 1.66, "PBE0-D3(BJ)": 1.94, "r²SCAN-D4": 2.51, "B2GP-PLYP-D3(BJ)": 0.77}, "of_which_eV": {"zero-point": -0.08, "spin–orbit": -0.01}}, {"dissociative ionisation": "e⁻ + Co(CO)(NO)(PH3) → Co(CO)(PH3)⁺ + NO + 2 e⁻", "eV": {"ωB97M-V": 7.54, "PBE0-D3(BJ)": 7.94, "r²SCAN-D4": 8.95, "B2GP-PLYP-D3(BJ)": 7.62, "CCSD(T)": 8.23}, "agreement": "They agree on its sign, and span 1.41 eV (19% of ωB97M-V's).", "of_which_eV": {"zero-point": -0.07, "spin–orbit": -0.01}}, {"dissociative ionisation": "e⁻ + Co(CO)(NO)(PH3) → Co(CO)(PH3) + NO⁺ + 2 e⁻", "eV": {"ωB97M-V": 11.01, "PBE0-D3(BJ)": 11.51, "r²SCAN-D4": 12.1, "B2GP-PLYP-D3(BJ)": 10.11, "CCSD(T)": 11.05}, "agreement": "They agree on its sign, and span 1.99 eV (18% of ωB97M-V's).", "of_which_eV": {"zero-point": -0.05, "spin–orbit": -0.01}}, {"of_which_eV": {"zero-point": -0.17, "spin–orbit": 0.0}}, {"eV": {"ωB97M-V": 1.55, "r²SCAN-D4": 2.21, "B2GP-PLYP-D3(BJ)": 0.71, "CCSD(T)": 1.84}, "of_which_eV": {"zero-point": -0.11, "spin–orbit": -0.01}}, {"eV": {"ωB97M-V": 7.44, "PBE0-D3(BJ)": 7.74, "r²SCAN-D4": 8.65, "B2GP-PLYP-D3(BJ)": 7.56, "CCSD(T)": 8.23}, "agreement": "They agree on its sign, and span 1.21 eV (16% of ωB97M-V's).", "of_which_eV": {"zero-point": -0.1, "spin–orbit": 0.0}}]}, {"parts": [{"species": "Co(CO)(NO)", "name": "carbonyl(nitrosyl)cobalt", "spins": {"Co(CO)(NO)": "singlet", "Co(CO)(NO)⁺": "doublet", "Co(CO)(NO)⁻": "doublet"}, "in_ωB97M-V_eV": {"adiabatic ionisation energy": 7.19}}, {"species": "PH3", "name": "phosphine", "spins": {"PH3": "singlet", "PH3⁺": "doublet"}, "in_ωB97M-V_eV": {"adiabatic ionisation energy": 9.85}, "notes": ["No form of PH3⁻ was found that holds its electron and lies less than 1 eV above PH3, in ωB97X-D3(BJ) and without zero-point energy."]}], "thresholds": [{"bond dissociation energy at 0 K": "Co(CO)(NO)(PH3) → Co(CO)(NO) + PH3", "eV": {"ωB97M-V": 1.07, "PBE0-D3(BJ)": 1.19, "r²SCAN-D4": 1.44, "B2GP-PLYP-D3(BJ)": 1.27, "CCSD(T)": 1.4}, "agreement": "They agree on its sign, and span 0.37 eV (35% of ωB97M-V's).", "of_which_eV": {"zero-point": -0.1, "spin–orbit": 0.0}}, {"dissociative ionisation": "e⁻ + Co(CO)(NO)(PH3) → Co(CO)(NO)⁺ + PH3 + 2 e⁻", "eV": {"ωB97M-V": 8.26, "PBE0-D3(BJ)": 8.63, "r²SCAN-D4": 9.25, "B2GP-PLYP-D3(BJ)": 8.45, "CCSD(T)": 8.86}, "agreement": "They agree on its sign, and span 0.99 eV (12% of ωB97M-V's).", "of_which_eV": {"zero-point": -0.11, "spin–orbit": 0.0}}, {"dissociative ionisation": "e⁻ + Co(CO)(NO)(PH3) → Co(CO)(NO) + PH3⁺ + 2 e⁻", "eV": {"ωB97M-V": 10.91, "PBE0-D3(BJ)": 10.91, "r²SCAN-D4": 11.11, "B2GP-PLYP-D3(BJ)": 10.95, "CCSD(T)": 11.21}, "agreement": "They agree on its sign, and span 0.30 eV (3% of ωB97M-V's).", "of_which_eV": {"zero-point": -0.11, "spin–orbit": 0.0}}, {"eV": {"ωB97M-V": -0.44, "PBE0-D3(BJ)": -0.34, "r²SCAN-D4": -0.1, "B2GP-PLYP-D3(BJ)": -0.06, "CCSD(T)": -0.14}, "of_which_eV": {"zero-point": -0.12, "spin–orbit": -0.01}}, {"eV": {"ωB97M-V": 9.4, "PBE0-D3(BJ)": 9.38, "r²SCAN-D4": 9.58, "B2GP-PLYP-D3(BJ)": 9.62, "CCSD(T)": 9.68}, "agreement": "They agree on its sign, and span 0.30 eV (3% of ωB97M-V's).", "of_which_eV": {"zero-point": -0.13, "spin–orbit": -0.01}}]}], "notes": ["In ωB97M-V the lowest dissociative ionisation here is e⁻ + Co(CO)(NO)(PH3) → Co(CO)(PH3)⁺ + NO + 2 e⁻, at 7.54 eV. Another is lower in r²SCAN-D4 and CCSD(T).", "In ωB97M-V the lowest dissociative attachment here is e⁻ + Co(CO)(NO)(PH3) → Co(CO)(NO)⁻ + PH3, at -0.44 eV. It's the lowest in the other methods too."]}, "structures": [{"species": "Co(CO)(NO)(PH3)", "spin": "singlet", "in_ωB97X-D3(BJ)": {"parts": [{"part": "Co", "count": 1, "Hirshfeld_charge_e": 0.04, "Hirshfeld_spin": -1.32}, {"part": "CO", "count": 1, "distances_Å": {"Co–C": 1.813}, "Hirshfeld_charge_e": -0.04, "Hirshfeld_spin": 0.07}, {"part": "NO", "count": 1, "distances_Å": {"Co–N": 1.711}, "Hirshfeld_charge_e": -0.21, "Hirshfeld_spin": 1.26}, {"part": "PH3", "count": 1, "distances_Å": {"Co–P": 2.24}, "Hirshfeld_charge_e": 0.21, "Hirshfeld_spin": -0.01}], "angles_degrees": {"C–Co–N": [124], "C–Co–P": [108], "N–Co–P": [120]}, "zero_point_energy_eV": 1.159, "atoms_Å": "Co 0.000 0.000 0.000; C -1.382 -0.143 -1.164; O -2.261 -0.136 -1.888; N 0.056 1.137 1.277; O 0.076 1.966 2.113; P 1.872 -0.592 -1.078; H 2.035 -0.175 -2.413; H 3.127 -0.173 -0.597; H 2.204 -1.948 -1.277"}}, {"species": "Co(CO)(NO)(PH3)⁺", "spin": "doublet", "⟨S²⟩_in_ωB97M-V": 1.46, "starts_relaxed": {"by the learned potential": 20, "by DFT": 3}, "in_ωB97X-D3(BJ)": {"parts": [{"part": "Co", "count": 1, "Hirshfeld_charge_e": 0.26, "Hirshfeld_spin": 1.78}, {"part": "CO", "count": 1, "distances_Å": {"Co–C": 1.94}, "Hirshfeld_charge_e": 0.18, "Hirshfeld_spin": 0.0}, {"part": "NO", "count": 1, "distances_Å": {"Co–N": 1.776}, "Hirshfeld_charge_e": 0.18, "Hirshfeld_spin": -0.81}, {"part": "PH3", "count": 1, "distances_Å": {"Co–P": 2.334}, "Hirshfeld_spin": 0.03}], "angles_degrees": {"C–Co–N": [125], "C–Co–P": [103], "N–Co–P": [132]}, "zero_point_energy_eV": 1.156, "atoms_Å": "Co 0.000 0.000 0.000; C -1.480 -0.411 -1.184; O -2.336 -0.649 -1.867; N -0.129 0.951 1.494; O -0.344 1.570 2.417; P 1.810 -1.040 -1.043; H 2.110 -0.625 -2.351; H 3.077 -0.950 -0.446; H 1.712 -2.427 -1.234"}}, {"species": "Co(CO)(NO)(PH3)⁻", "spin": "doublet", "⟨S²⟩_in_ωB97M-V": 1.45, "starts_relaxed": {"by the learned potential": 20, "by DFT": 3}, "in_ωB97X-D3(BJ)": {"parts": [{"part": "Co", "count": 1, "Hirshfeld_charge_e": -0.21}, {"part": "CO", "count": 1, "distances_Å": {"Co–C": 1.748}, "Hirshfeld_charge_e": -0.34, "Hirshfeld_spin": 0.32}, {"part": "NO", "count": 1, "distances_Å": {"Co–N": 1.716}, "Hirshfeld_charge_e": -0.42}, {"part": "PH3", "count": 1, "distances_Å": {"Co–P": 2.116}, "Hirshfeld_charge_e": -0.04, "Hirshfeld_spin": 0.11}], "angles_degrees": {"C–Co–N": [138], "C–Co–P": [98], "N–Co–P": [123]}, "zero_point_energy_eV": 1.135, "atoms_Å": "Co 0.000 0.000 0.000; C -1.148 -0.143 -1.310; O -1.873 -0.265 -2.221; N 0.040 0.572 1.618; O 0.121 0.958 2.756; P 1.681 -0.841 -0.972; H 1.619 -1.312 -2.310; H 2.902 -0.130 -1.175; H 2.361 -2.001 -0.492"}}], "notes_on_the_results": {"doubts": ["ωB97M-V is 0.79 eV from CCSD(T) for e⁻ + Co(CO)(NO)(PH3) → Co(CO)(PH3)⁺ + NO⁻ + e⁻ (and over 0.35 eV for the anion's vertical detachment energy and 5 more thresholds), so the main value is unsure.", "CCSD(T) is unsure, since its triples move it by 0.94 eV for e⁻ + Co(CO)(NO)(PH3) → Co(CO)(PH3)⁺ + NO + 2 e⁻ (and over 0.6 eV for 3 more thresholds).", "The double hybrid lies 0.90 eV outside the other functionals' range for e⁻ + Co(CO)(NO)(PH3) → Co(CO)(PH3) + NO⁺ + 2 e⁻ (and over 0.6 eV for 2 more thresholds). Either side may be wrong, as where one determinant describes a species badly.", "In ωB97M-V, Co(CO)(NO)(PH3)⁺ is a mixture of spins (⟨S²⟩ is 1.46, against 0.75 for a pure doublet), and no energy is corrected for that.", "In ωB97M-V, Co(CO)(NO)(PH3)⁻ is a mixture of spins (⟨S²⟩ is 1.45, against 0.75 for a pure doublet), and no energy is corrected for that.", "In ωB97M-V, Co(NO)(PH3) is a mixture of spins (⟨S²⟩ is 1.54, against 0.00 for a pure singlet), and no energy is corrected for that.", "The methods disagree on the spin of Co(NO)(PH3)⁺: the quartet is lower in B2GP-PLYP-D3(BJ), by up to 0.59 eV. The relaxed Co(NO)(PH3)⁺ is taken as the doublet in every method.", "In ωB97M-V, Co(NO)(PH3)⁺ is a mixture of spins (⟨S²⟩ is 1.60, against 0.75 for a pure doublet), and no energy is corrected for that.", "In ωB97M-V, Co(NO)(PH3)⁻ is a mixture of spins (⟨S²⟩ is 1.96, against 0.75 for a pure doublet), and no energy is corrected for that.", "In B2GP-PLYP-D3(BJ), Co(NO)(PH3)⁻ slid away from the electronic state that it started in.", "The triplet of Co(CO)(PH3)⁻ lies too close to its singlet to be sure of its spin.", "In ωB97M-V, Co(CO)(PH3)⁻ is a mixture of spins (⟨S²⟩ is 1.10, against 0.00 for a pure singlet), and no energy is corrected for that.", "In B2GP-PLYP-D3(BJ), Co(CO)(PH3)⁻ slid away from the electronic state that it started in.", "Co(CO)(PH3)⁻ keeps 1 imaginary mode, of up to 123i cm⁻¹, which pushing the atoms that way didn't remove.", "In ωB97M-V, Co(CO)(NO) is a mixture of spins (⟨S²⟩ is 1.46, against 0.00 for a pure singlet), and no energy is corrected for that.", "In ωB97M-V, Co(CO)(NO)⁺ is a mixture of spins (⟨S²⟩ is 1.59, against 0.75 for a pure doublet), and no energy is corrected for that.", "In ωB97M-V, Co(CO)(NO)⁻ is a mixture of spins (⟨S²⟩ is 2.07, against 0.75 for a pure doublet), and no energy is corrected for that.", "In B2GP-PLYP-D3(BJ), Co(CO)(NO)(PH3)⁺ at the neutral's structure slid away from the electronic state that it started in.", "In ωB97M-V, Co(CO)(NO)(PH3)⁻ at the neutral's structure is a mixture of spins (⟨S²⟩ is 1.52, against 0.75 for a pure doublet), and no energy is corrected for that.", "In ωB97M-V, Co(CO)(NO)(PH3) at the anion's structure is a mixture of spins (⟨S²⟩ is 1.48, against 0.00 for a pure singlet), and no energy is corrected for that.", "In r²SCAN-D4, Co(CO)(NO)(PH3) at the anion's structure slid away from the electronic state that it started in."]}, "run_times": ["ωB97X-D3(BJ) relaxations of a neutral species, with its vibrations, and its single points in four functionals and with spin–orbit coupling, and its ions at that structure, its Hartree–Fock orbitals and its dipole in small fields, in PySCF (9 atoms): 1,018 s on 8 vCPUs (Intel Xeon).", "CCSD(T) in a quadruple-zeta basis, in PySCF, 23 runs (5 to 9 atoms): 64 to 5,365 s each on 16 vCPUs (AMD EPYC, Intel Xeon).", "search over the ions' shapes, conformers and spins, with the learned potential OrbMol-v2, 5 runs (4 to 9 atoms): 14 to 33 s each on 4 vCPUs (AMD EPYC).", "ωB97X-D3(BJ) relaxations of a cation, with its vibrations, and its single points in four functionals and with spin–orbit coupling, in PySCF (9 atoms): 953 s on 8 vCPUs (AMD EPYC).", "ωB97X-D3(BJ) relaxations of an anion, with its vibrations, and its single points in four functionals and with spin–orbit coupling, in PySCF (9 atoms): 1,039 s on 8 vCPUs (AMD EPYC).", "search over shapes, conformers and spins, with the learned potential OrbMol-v2, 3 runs (5 to 7 atoms): 18 to 39 s each on 4 vCPUs (AMD EPYC).", "ωB97X-D3(BJ) relaxations of a neutral species, with its vibrations, and its single points in four functionals and with spin–orbit coupling, and its ions at that structure, its Hartree–Fock orbitals and its dipole in small fields, in PySCF, 6 runs (2 to 7 atoms): 21 to 1,182 s each on 4 vCPUs (AMD EPYC).", "ωB97X-D3(BJ) relaxations of a cation, with its vibrations, and its single points in four functionals and with spin–orbit coupling, in PySCF, 6 runs (2 to 7 atoms): 20 to 1,490 s each on 4 vCPUs (AMD EPYC).", "ωB97X-D3(BJ) relaxations of an anion, with its vibrations, and its single points in four functionals and with spin–orbit coupling, in PySCF, 4 runs (2 to 7 atoms): 55 to 1,896 s each on 4 vCPUs (AMD EPYC).", "CCSD(T) in a quadruple-zeta basis, in PySCF, 7 runs (2 to 4 atoms): 7 to 22 s each on 4 vCPUs (AMD EPYC).", "ωB97X-D3(BJ) relaxations of an anion, in PySCF, 2 runs (2 to 4 atoms): 14 to 18 s each on 4 vCPUs (AMD EPYC).", "a repeat of two charges' ωB97M-V single points, for the orbital between them, in PySCF, 3 runs (9 atoms): 160 to 311 s each on 8 vCPUs (AMD EPYC)."]}